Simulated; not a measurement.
{"material": "YAu on ZnO(0001)", "family": "contacts to zinc oxide and gallium oxide", "design": {"semiconductor": "ZnO", "face": "(0001)", "contact": "YAu"}, "name": "YAu on ZnO(0001)", "semiconductor": "ZnO", "semiconductor_face": "(0001)", "contact": "YAu", "contact_structure": "relaxed from COD 1510318", "contact_space_group": "Pm-3m", "spin": "none, so any magnetic order is left out", "terminating_element": null, "segregated_element": null, "method": "Periodic cells of alternating semiconductor and contact, each with two interfaces and its own orientation of the contact, which takes the strain. The learned potential PET-MAD chose each cell's endings and arrangement. Our DFT code then relaxed all but the semiconductor's middle in r²SCAN (PAW, 480 eV). A barrier joins r²SCAN's Fermi level to the bulk's HSE06 band edges through the electrostatic potential in that middle, with spin–orbit coupling in the valence edge. It is the named face's, and the interface energy is the mean of that face's and the opposite one's. The interface energy is against the bulk semiconductor and the strained contact, whose strain energy is the learned potential's, at the chemical potentials given, which are in the middle of any range that is left free, and against the pure element for any added atoms. That with no reservoir has each cell at the potentials that favour it least, of those that the two crystals allow. A relaxation has settled once its forces are under 0.12 eV/Å and the next step promises under 0.03 eV, or once they are under 0.35 eV/Å and two steps have gained under 0.03 eV.", "check_against_measurements": {"summary": "This method failed its comparison with measurements on such contacts. Against published electron barriers of 28 contacts on ZnO and β-Ga₂O₃, it was 0.57 eV off (root mean square), and 0.28 eV too low on average. The difference between two contacts was 0.75 eV off, which is worse than the 0.25 eV of predicting none, as it makes barriers vary with the metal far more than measured ones do. Compounds and interface energies are unchecked. That comparison came before the search was made to favour stoichiometric faces, and a rerun of most of its cases was still worse than predicting none. The calculated gaps of ZnO and β-Ga₂O₃ are only 2.50 and 4.19 eV, against a measured 3.35 (as quoted in Allen's thesis, University of Canterbury, 2008) and 4.88 (as quoted by Mock et al., Physical Review B 96, 245205, 2017), so hole barriers are probably too low. So these values are this method's, and aren't known to be a real contact's.", "properties": {}}, "notes": ["on this polar face the barrier is rough, as the potential's slope in the semiconductor's middle is followed in a straight line to the face", "every interface is clean and at 0 K; the search lets the outer 3 to 4 Å of each crystal mix, which for a reactive metal can take up most or all of the contact, as that may be only 11 Å thick", "the search is short and can miss the lowest arrangement, and the barriers have no image lowering or band bending", "the k-mesh is shifted to leave out the zone's centre, so states at a band's very edge aren't sampled; a negative barrier means that the Fermi level lies in the band, and its size is rough", "VASP supplied the band edges' small steps from the k-mesh to the true extrema, and the spin–orbit shift", "in choosing the cells, any more or less O than a stoichiometric face has was priced at whichever end of the semiconductor's range of chemical potentials favours it least", "the search could add or remove outer atoms, so the element that meets the contact needn't be the one that usually ends this face"], "caution": "Some of these results are doubtful; see the notes after them.", "electron_barrier_eV": -0.99, "hole_barrier_eV": 3.49, "hse06_band_gap_eV": 2.5, "interface_energy_J_per_m2": -4.11, "interface_energy_with_no_reservoir_J_per_m2": -1.79, "values_are": "means over the cells", "cells_without_a_result": 0, "barrier_standard_error_eV": 0.27, "barrier_standard_error_is": "from the 0.27 eV by which such a contact's cells usually scatter", "chemical_potentials_against_the_elements_eV": {"Zn": -1.64, "O": -1.64, "Y": -0.94, "Au": -0.94}, "cells": [{"contact_face": "(111)", "contact_strains_percent": [-2.4, -2.4], "area_angstrom2": 63.6, "formula": "Au18O72Y22Zn63", "electron_barrier_eV": -0.99, "hole_barrier_eV": 3.49, "interface_energy_J_per_m2": -4.11, "rough_electron_barrier_at_the_opposite_face_eV": 0.09, "depth_of_the_deepest_atom_whose_bonding_differs_from_the_bulks_angstrom": 5.3, "k_mesh": [4, 4, 1], "largest_force_eV_per_angstrom": 0.104, "relaxation_settled": true, "thickest_mixed_layer_angstrom": 2.2, "contact_atoms": 40, "contact_atoms_over_3.6_angstrom_from_the_semiconductors": 23, "structure_from_the_learned_potential": {"lattice_angstrom": [[-1.619, 8.415, 0.0], [-6.478, -5.61, 0.0], [-1.766, -1.561, 40.921]], "species": ["Au", "Au", "Au", "Au", "Y", "Au", "Y", "Au", "O", "O", "O", "Y", "Y", "O", "Y", "Y", "O", "O", "O", "O", "Zn", "Zn", "Zn", "Zn", "Zn", "Zn", "Zn", "O", "O", "O", "O", "O", "O", "O", "Zn", "Zn", "Zn", "Zn", "Zn", "Zn", "Zn", "O", "O", "O", "O", "O", "O", "O", "Zn", "Zn", "Zn", "Zn", "Zn", "Zn", "Zn", "O", "O", "O", "O", "O", "O", "O", "Zn", "Zn", "Zn", "Zn", "Zn", "Zn", "Zn", "O", "O", "O", "O", "O", "O", "O", "Zn", "Zn", "Zn", "Zn", "Zn", "Zn", "Zn", "O", "O", "O", "O", "O", "O", "O", "Zn", "Zn", "Zn", "Zn", "Zn", "Zn", "Zn", "O", "O", "O", "O", "O", "O", "O", "Zn", "Zn", "Zn", "Zn", "Zn", "Zn", "Zn", "Zn", "Zn", "Zn", "Zn", "Zn", "Zn", "O", "O", "O", "O", "O", "O", "O", "Zn", "Zn", "Zn", "Zn", "Zn", "Zn", "Zn", "O", "O", "O", "O", "O", "O", "O", "Y", "Y", "Y", "Y", "O", "O", "O", "O", "O", "O", "O", "O", "Zn", "Y", "Y", "Y", "Au", "Au", "Au", "Au", "Au", "Au", "Y", "Y", "Y", "Au", "Au", "Au", "Y", "Y", "Y", "Au", "Au", "Au", "Y", "Y", "Y"], "cartesian_positions_angstrom": [[-0.993, 0.843, -16.98], [-5.587, -0.304, -16.874], [-3.925, 4.936, -16.572], [-6.392, 2.633, -16.347], [-1.243, 3.474, -15.427], [-3.941, 2.477, -15.063], [-2.91, -0.554, -14.954], [-5.045, -3.336, -14.73], [-2.85, 7.194, -13.709], [-1.44, 4.251, -13.484], [-4.029, -0.401, -13.175], [-3.394, 5.114, -13.059], [-7.484, 2.54, -13.0], [-4.997, 3.55, -12.905], [-5.886, -1.308, -12.553], [-4.269, 1.609, -12.308], [-6.293, 0.898, -12.227], [-0.054, 0.175, -10.934], [-3.32, 5.505, -10.872], [-5.04, -2.435, -10.815], [-1.648, -0.865, -10.251], [-5.061, 4.584, -10.242], [-6.754, -3.489, -10.209], [-2.091, 4.051, -10.117], [-6.286, 2.502, -10.039], [-4.196, -0.837, -9.933], [-3.065, 1.595, -9.781], [-1.65, 4.64, -8.262], [-6.484, -3.734, -8.237], [-1.596, -0.941, -8.227], [-4.869, 4.707, -8.206], [-6.494, 1.875, -8.198], [-4.828, -0.918, -8.09], [-3.204, 1.85, -7.891], [-6.514, -0.002, -7.605], [-3.238, 5.609, -7.562], [-4.875, -2.821, -7.528], [-0.012, 0.014, -7.541], [-4.876, 2.844, -7.493], [-1.543, 2.836, -7.423], [-3.178, -0.066, -7.369], [-4.864, -2.806, -5.561], [-6.491, 0.003, -5.611], [-3.235, -0.018, -5.446], [-4.872, 2.818, -5.53], [0.001, -0.002, -5.576], [-1.598, 2.817, -5.487], [-3.235, 5.61, -5.585], [-6.46, -3.758, -4.891], [-1.618, 4.699, -4.9], [-4.898, -0.941, -4.906], [-6.482, 1.857, -4.913], [-1.592, -0.955, -4.89], [-3.245, 1.883, -4.903], [-4.856, 4.693, -4.906], [-6.478, -3.74, -2.929], [-1.619, 4.675, -2.929], [-4.858, -0.935, -2.929], [-6.478, 1.87, -2.929], [-1.619, -0.935, -2.929], [-3.239, 1.87, -2.929], [-4.858, 4.675, -2.929], [-4.858, -2.805, -2.296], [-6.478, 0.0, -2.296], [-3.239, 0.0, -2.296], [-4.858, 2.805, -2.296], [0.0, 0.0, -2.296], [-1.619, 2.805, -2.296], [-3.239, 5.61, -2.296], [-4.858, -2.805, -0.316], [-6.478, 0.0, -0.316], [-3.239, 0.0, -0.316], [-4.858, 2.805, -0.316], [0.0, 0.0, -0.316], [-1.619, 2.805, -0.316], [-3.239, 5.61, -0.316], [-6.478, -3.74, 0.316], [-1.619, 4.675, 0.316], [-4.858, -0.935, 0.316], [-6.478, 1.87, 0.316], [-1.619, -0.935, 0.316], [-3.239, 1.87, 0.316], [-4.858, 4.675, 0.316], [-6.478, -3.74, 2.296], [-1.619, 4.675, 2.296], [-4.858, -0.935, 2.296], [-6.478, 1.87, 2.296], [-1.619, -0.935, 2.296], [-3.239, 1.87, 2.296], [-4.858, 4.675, 2.296], [-4.858, -2.805, 2.929], [-6.478, 0.0, 2.929], [-3.239, 0.0, 2.929], [-4.858, 2.805, 2.929], [0.0, 0.0, 2.929], [-1.619, 2.805, 2.929], [-3.239, 5.61, 2.929], [-4.89, -2.832, 4.892], [-6.475, -0.001, 4.928], [-3.24, -0.007, 4.948], [-4.847, 2.825, 4.975], [0.023, -0.043, 4.913], [-1.665, 2.832, 4.896], [-3.261, 5.623, 4.973], [-6.513, -3.752, 5.635], [-1.632, 4.691, 5.515], [-4.89, -0.998, 5.7], [-6.445, 1.863, 5.549], [-1.61, -0.926, 5.46], [-3.246, 1.869, 5.448], [-4.898, 4.702, 5.578], [-3.467, -0.105, 7.707], [-1.322, 2.601, 7.654], [-6.304, -0.08, 7.724], [-4.91, -2.524, 7.891], [-0.032, 0.324, 7.684], [-4.973, 2.958, 8.319], [-4.891, 4.766, 7.6], [-3.217, 1.887, 8.018], [-1.637, -0.876, 8.038], [-6.521, 1.911, 7.64], [-4.915, -0.759, 8.959], [-1.562, 4.594, 7.571], [-6.238, -3.64, 8.858], [-3.187, 5.484, 8.268], [-3.13, 1.831, 10.032], [-4.518, -1.06, 10.753], [-1.474, -0.898, 10.107], [-6.274, 1.611, 10.63], [-6.273, -3.855, 10.749], [-1.582, 4.437, 10.738], [-4.826, 2.796, 10.436], [-3.0, 5.573, 10.283], [-2.948, 0.075, 10.985], [-1.646, 2.584, 11.123], [-7.968, 2.576, 11.043], [-6.528, -0.129, 11.485], [-4.877, -2.753, 11.621], [-5.012, 4.189, 12.63], [-2.424, 1.22, 12.925], [-1.607, 6.783, 12.948], [-5.792, -1.482, 13.346], [-6.435, 2.619, 13.601], [-3.415, 5.489, 13.568], [-3.704, 2.738, 13.79], [-4.104, -0.097, 13.869], [-0.86, 2.573, 14.009], [-1.214, -0.216, 14.116], [-4.469, -2.988, 14.368], [-7.24, -0.226, 14.336], [-5.076, 1.603, 14.876], [-6.0, -4.504, 14.95], [-2.298, 4.013, 14.936], [-2.865, -1.545, 14.971], [-5.147, 0.307, 17.18], [-0.382, 1.268, 17.673], [-3.563, 5.032, 17.42], [-2.474, -0.617, 17.888], [-5.743, 3.088, 17.335], [-0.909, 4.022, 17.863], [-3.176, 2.164, 18.568], [-4.648, -2.535, 18.326], [-1.343, 6.86, 18.486], [-0.637, 0.947, 20.401], [-3.427, 4.816, 20.265], [-5.311, 0.402, 20.118], [-5.836, 3.324, 20.938], [-0.695, 3.81, 20.962], [-2.799, -0.908, 20.964], [-3.137, 2.076, 21.732], [-4.731, -2.585, 22.741], [-1.469, 6.732, 21.514], [-0.393, 0.937, 23.287], [-3.471, 4.844, 23.22], [-5.432, 0.448, 23.115]]}, "structure_relaxed_in_r2scan": {"lattice_angstrom": [[-1.619, 8.415, 0.0], [-6.478, -5.61, 0.0], [-1.782, -1.596, 40.885]], "species": ["Au", "Au", "Au", "Au", "Y", "Au", "Y", "Au", "O", "O", "O", "Y", "Y", "O", "Y", "Y", "O", "O", "O", "O", "Zn", "Zn", "Zn", "Zn", "Zn", "Zn", "Zn", "O", "O", "O", "O", "O", "O", "O", "Zn", "Zn", "Zn", "Zn", "Zn", "Zn", "Zn", "O", "O", "O", "O", "O", "O", "O", "Zn", "Zn", "Zn", "Zn", "Zn", "Zn", "Zn", "O", "O", "O", "O", "O", "O", "O", "Zn", "Zn", "Zn", "Zn", "Zn", "Zn", "Zn", "O", "O", "O", "O", "O", "O", "O", "Zn", "Zn", "Zn", "Zn", "Zn", "Zn", "Zn", "O", "O", "O", "O", "O", "O", "O", "Zn", "Zn", "Zn", "Zn", "Zn", "Zn", "Zn", "O", "O", "O", "O", "O", "O", "O", "Zn", "Zn", "Zn", "Zn", "Zn", "Zn", "Zn", "Zn", "Zn", "Zn", "Zn", "Zn", "Zn", "O", "O", "O", "O", "O", "O", "O", "Zn", "Zn", "Zn", "Zn", "Zn", "Zn", "Zn", "O", "O", "O", "O", "O", "O", "O", "Y", "Y", "Y", "Y", "O", "O", "O", "O", "O", "O", "O", "O", "Zn", "Y", "Y", "Y", "Au", "Au", "Au", "Au", "Au", "Au", "Y", "Y", "Y", "Au", "Au", "Au", "Y", "Y", "Y", "Au", "Au", "Au", "Y", "Y", "Y"], "cartesian_positions_angstrom": [[-0.993, 0.85, -16.957], [-5.568, -0.286, -16.832], [-3.887, 4.942, -16.588], [-6.437, 2.665, -16.248], [-1.244, 3.456, -15.417], [-3.967, 2.487, -15.087], [-2.93, -0.582, -14.953], [-4.97, -3.288, -14.697], [-2.875, 7.199, -13.685], [-1.443, 4.266, -13.486], [-4.055, -0.367, -13.178], [-3.413, 5.119, -13.091], [-7.501, 2.542, -13.039], [-5.036, 3.59, -12.88], [-5.893, -1.272, -12.563], [-4.282, 1.645, -12.366], [-6.302, 0.936, -12.144], [-0.066, 0.182, -10.916], [-3.305, 5.45, -10.864], [-5.028, -2.4, -10.807], [-1.556, -0.961, -10.222], [-5.075, 4.591, -10.271], [-6.68, -3.485, -10.178], [-2.119, 3.993, -10.107], [-6.314, 2.467, -10.07], [-4.11, -0.835, -9.956], [-3.181, 1.651, -9.798], [-1.653, 4.63, -8.262], [-6.483, -3.736, -8.209], [-1.592, -0.956, -8.207], [-4.871, 4.69, -8.22], [-6.498, 1.86, -8.213], [-4.814, -0.921, -8.124], [-3.21, 1.844, -7.886], [-6.502, -0.021, -7.627], [-3.242, 5.588, -7.565], [-4.864, -2.815, -7.543], [-0.004, 0.007, -7.542], [-4.889, 2.833, -7.506], [-1.554, 2.828, -7.428], [-3.179, -0.066, -7.383], [-4.863, -2.807, -5.564], [-6.488, -0.002, -5.619], [-3.232, -0.021, -5.452], [-4.874, 2.814, -5.536], [-0.0, -0.003, -5.569], [-1.601, 2.814, -5.485], [-3.237, 5.602, -5.581], [-6.458, -3.756, -4.895], [-1.614, 4.698, -4.904], [-4.894, -0.941, -4.91], [-6.482, 1.852, -4.918], [-1.593, -0.959, -4.893], [-3.247, 1.881, -4.907], [-4.859, 4.687, -4.909], [-6.478, -3.74, -2.929], [-1.619, 4.675, -2.929], [-4.858, -0.935, -2.929], [-6.478, 1.87, -2.929], [-1.619, -0.935, -2.929], [-3.239, 1.87, -2.929], [-4.858, 4.675, -2.929], [-4.858, -2.805, -2.296], [-6.478, 0.0, -2.296], [-3.239, 0.0, -2.296], [-4.858, 2.805, -2.296], [0.0, 0.0, -2.296], [-1.619, 2.805, -2.296], [-3.239, 5.61, -2.296], [-4.858, -2.805, -0.316], [-6.478, 0.0, -0.316], [-3.239, 0.0, -0.316], [-4.858, 2.805, -0.316], [0.0, 0.0, -0.316], [-1.619, 2.805, -0.316], [-3.239, 5.61, -0.316], [-6.478, -3.74, 0.316], [-1.619, 4.675, 0.316], [-4.858, -0.935, 0.316], [-6.478, 1.87, 0.316], [-1.619, -0.935, 0.316], [-3.239, 1.87, 0.316], [-4.858, 4.675, 0.316], [-6.478, -3.74, 2.296], [-1.619, 4.675, 2.296], [-4.858, -0.935, 2.296], [-6.478, 1.87, 2.296], [-1.619, -0.935, 2.296], [-3.239, 1.87, 2.296], [-4.858, 4.675, 2.296], [-4.858, -2.805, 2.929], [-6.478, 0.0, 2.929], [-3.239, 0.0, 2.929], [-4.858, 2.805, 2.929], [0.0, 0.0, 2.929], [-1.619, 2.805, 2.929], [-3.239, 5.61, 2.929], [-4.874, -2.813, 4.888], [-6.466, 0.006, 4.927], [-3.215, 0.015, 4.922], [-4.843, 2.826, 4.968], [0.03, -0.026, 4.911], [-1.638, 2.83, 4.9], [-3.25, 5.624, 4.965], [-6.474, -3.734, 5.651], [-1.619, 4.692, 5.536], [-4.859, -0.971, 5.689], [-6.442, 1.87, 5.57], [-1.6, -0.925, 5.448], [-3.234, 1.885, 5.45], [-4.886, 4.704, 5.591], [-3.473, -0.115, 7.709], [-1.339, 2.606, 7.699], [-6.296, -0.069, 7.745], [-4.943, -2.622, 7.914], [-0.029, 0.292, 7.714], [-4.967, 2.956, 8.357], [-4.887, 4.753, 7.614], [-3.21, 1.88, 8.048], [-1.644, -0.875, 8.057], [-6.514, 1.904, 7.673], [-4.9, -0.869, 8.914], [-1.547, 4.596, 7.596], [-6.287, -3.694, 8.878], [-3.185, 5.484, 8.289], [-3.13, 1.836, 10.052], [-4.536, -1.058, 10.744], [-1.493, -0.893, 10.123], [-6.301, 1.653, 10.686], [-6.293, -3.848, 10.779], [-1.576, 4.444, 10.735], [-4.835, 2.789, 10.444], [-3.003, 5.573, 10.289], [-2.972, 0.083, 10.988], [-1.656, 2.592, 11.135], [-7.998, 2.581, 11.075], [-6.52, -0.126, 11.46], [-4.894, -2.748, 11.614], [-5.016, 4.22, 12.683], [-2.436, 1.23, 12.958], [-1.62, 6.794, 12.982], [-5.781, -1.474, 13.355], [-6.439, 2.636, 13.588], [-3.412, 5.506, 13.598], [-3.7, 2.757, 13.825], [-4.092, -0.099, 13.856], [-0.856, 2.576, 14.01], [-1.214, -0.206, 14.148], [-4.464, -2.977, 14.362], [-7.234, -0.223, 14.325], [-5.094, 1.626, 14.905], [-5.998, -4.494, 14.964], [-2.274, 4.022, 14.971], [-2.87, -1.522, 15.002], [-5.148, 0.305, 17.129], [-0.413, 1.29, 17.682], [-3.609, 5.03, 17.432], [-2.493, -0.622, 17.96], [-5.77, 3.094, 17.362], [-0.936, 4.033, 17.898], [-3.187, 2.173, 18.575], [-4.681, -2.526, 18.348], [-1.361, 6.857, 18.487], [-0.608, 0.952, 20.402], [-3.414, 4.792, 20.272], [-5.328, 0.36, 20.078], [-5.816, 3.274, 20.957], [-0.717, 3.803, 20.987], [-2.766, -0.887, 20.961], [-3.138, 2.026, 21.774], [-4.727, -2.595, 22.687], [-1.463, 6.728, 21.52], [-0.396, 0.915, 23.289], [-3.455, 4.851, 23.21], [-5.44, 0.411, 23.091]]}}], "notes_on_the_results": {"notes": ["in cell 1 one or more of the contact's atoms have at least four O neighbours, as in their oxide, which the mixed layer's thickness can miss; the barrier is that of this reacted interface", "in cell 1 the two interfaces together hold much more O than the semiconductor's formula gives, as the search could add and remove atoms; a real contact with less O to draw on could have another barrier", "at electron barriers under 0.37 eV the Fermi level is inside r²SCAN's own conduction band, whose electrons may hold the barrier up", "in its cell the two crystals have mixed, so the interface isn't abrupt: the barrier there is that of the mixed layer found, and not of the contact's own crystal and face, and the interface energy includes the heat of that reaction, as far as this thin cell and short search let it go", "the search could add or remove atoms at the chemical potentials given, as if from a reservoir, and the interface energy includes what that gained; had the two crystals been their only source, with pure elements left over, the same cells would give −1.79 J/m², or less if those elements reacted in turn"]}, "run_times": ["structure search with the learned potential PET-MAD, 2 runs (175 to 182 atoms): 682 to 932 s each on 16 vCPUs (AMD EPYC, Intel Xeon).", "r²SCAN relaxation in our DFT code (175 atoms): 133 s on 16 vCPUs (AMD EPYC).", "r²SCAN single point in our DFT code (175 atoms): 1,024 s on 16 vCPUs (AMD EPYC)."]}